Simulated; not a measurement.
{"formula": "La4AlGe3", "space_group": "Pmm2", "property": "relaxed structure and formation energy", "method": {"name": "r²SCAN", "program": "dft", "known_error": "On alloys and other crystals with few anions or none in our tests, it missed measured formation enthalpies by 0.05 eV per atom and volumes by 1.5% on average. Its competing phases and elements may have used any of our builds. Put on one zero, their energies agreed within 0.13 meV per atom in nine of ten, but about one magnetic run in fifty ended in another state."}, "notes": ["A learned potential took the relaxation's first steps, and DFT finished it. No distortion of lower symmetry was looked for, except any that an order of spins or orbitals brings, so the crystal may be unstable against one.", "The hull is built from a list of measured and predicted phases of these elements, in the same method. Most of those were relaxed by a learned potential and then loosely by DFT, which in a few left the potential's cell as it was.", "The states at the Fermi level are averaged over about 0.1 eV.", "A label such as La1 counts that element's sites, in the structure's order.", "The formation energy is relative to double hcp La, fcc Al and diamond Ge.", "Our list of phases has no other structure of this formula, so none was compared.", "r²SCAN can give a metal moments that are too large, or that the real one lacks, and can choose the wrong order."], "caution": "Some of these results are doubtful; see the notes after them.", "structure": {"cell": {"a": 4.159, "b": 4.596, "c": 11.567}, "sites": [["La", "1a", 0, 0, 0], ["La", "1b", 0, 0.5, 0.4948], ["La", "1c", 0.5, 0, 0.2798], ["La", "1d", 0.5, 0.5, 0.7831], ["Al", "1a", 0, 0, 0.7042], ["Ge", "1b", 0, 0.5, 0.2128], ["Ge", "1c", 0.5, 0, 0.567], ["Ge", "1d", 0.5, 0.5, 0.0677]], "relaxed_in": "r²SCAN", "before_relaxation": {"source": "a calculated one from the Alexandria database", "space_group": "Pmm2", "cell": {"a": 4.156, "b": 4.608, "c": 11.522}, "sites": [["La", "1a", 0, 0, 0], ["La", "1b", 0, 0.5, 0.4946], ["La", "1c", 0.5, 0, 0.2759], ["La", "1d", 0.5, 0.5, 0.7806], ["Al", "1a", 0, 0, 0.7044], ["Ge", "1b", 0, 0.5, 0.2142], ["Ge", "1c", 0.5, 0, 0.5633], ["Ge", "1d", 0.5, 0.5, 0.0638]]}}, "values": {"formation_energy_eV_per_atom": -0.84, "energy_above_hull_meV_per_atom": 64, "cohesive_energy_eV_per_atom": 4.71, "band_gap_eV": 0.0, "states_at_fermi_level_per_eV_per_atom": 0.53, "unenhanced_sommerfeld_coefficient_mJ_per_K2_per_mol_of_atoms": 1.25, "density_g_per_cm3": 6.01, "volume_Å3_per_atom": 27.63, "magnetic_order": "ferrimagnetic", "kind_of_order_is_decided_in_this_method": false, "net_moment_μB_per_formula_unit": 0.06, "dimensions_of_bonding": 3, "is_polar": true, "nearest_neighbours_Å": {"Al–Ge": 2.62, "Ge–Ge": 2.67, "La–Ge": 3.19, "La–Al": 3.23}, "neighbours": {"La1": "6 Ge (4 at 3.20 and 2 at 3.37 Å), 1 Al at 3.42 Å and 6 La (2 at 3.85 and 4 at 3.99 Å)", "La2": "5 Ge (4 at 3.21 and 1 at 3.26 Å), 2 Al at 3.34 Å and 6 La (2 at 3.93 and 4 at 3.97 Å)", "La3": "7 Ge (4 at 3.19, 1 at 3.32 and 2 at 3.36 Å) and 6 La (2 at 3.85 and 4 at 3.97 Å)", "La4": "4 Al at 3.23 Å, 3 Ge (1 at 3.29 and 2 at 3.40 Å) and 6 La (2 at 3.93 and 4 at 3.99 Å)", "Al": "2 Ge at 2.62 Å (105° apart) and 7 La (4 at 3.23, 2 at 3.34 and 1 at 3.42 Å)", "Ge1 and Ge3": "2 Ge at 2.67 Å (102° apart) and 7 La at 3.19 to 3.37 Å", "Ge2": "2 Al at 2.62 Å (105° apart) and 7 La (4 at 3.21, 1 at 3.32 and 2 at 3.40 Å)"}, "lowest_mixture_of_other_formulas": [{"formula": "La4Ge3", "space_group": "I-43d", "share_of_atoms": 0.583, "formation_energy_eV_per_atom": -0.974, "structure_is_by_analogy": true}, {"formula": "La3Al2Ge2", "space_group": "Immm", "share_of_atoms": 0.292, "formation_energy_eV_per_atom": -0.808, "structure_is_from": "our own calculations"}, {"formula": "LaAlGe", "space_group": "I4_1md", "share_of_atoms": 0.125, "formation_energy_eV_per_atom": -0.803, "structure_is_from": "the Materials Project"}], "energy_above_that_mixture_meV_per_atom": 64}, "notes_on_the_results": {"notes": ["Another order lies about as low in the rougher runs, and the net moment is small, so the kind of order isn't decided.", "The relaxed crystal is itself among the listed phases, one from Alexandria."]}, "run_times": {"relaxation_and_ground_state": ["The learned potential PET-MAD, first guess at the structure, which DFT may not use (8 atoms): 15 s on 4 vCPUs (AMD EPYC).", "r²SCAN single point, 34 runs: from 10 s (8 atoms, 168 k-points, light settings) to 4.5 min (16 atoms, 72 k-points, spin-polarised, light settings) on 4 vCPUs, summing to 51 min.", "r²SCAN single point (8 atoms, 384 k-points, spin-polarised): 32 s on 16 vCPUs (AMD EPYC).", "r²SCAN relaxation, 2 runs (8 atoms, spin-polarised): 24 s (160 k-points, 6 steps) and 62 s (432 k-points, 4 steps) on 16 vCPUs (AMD EPYC).", "r²SCAN single point (16 atoms, 216 k-points, spin-polarised): 9.5 min on 4 vCPUs (Intel Xeon Platinum 8259CL).", "r²SCAN single point with band energies (8 atoms, 432 k-points, bands at 186 k-points, spin-polarised): 5 s on one H100 GPU.", "Together these used 4.6 vCPU-hours and 5 s of an H100."]}}